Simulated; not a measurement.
{"formula": "KInSiF6", "space_group": "P312", "property": "relaxed structure and formation energy", "method": {"name": "r²SCAN", "program": "dft", "known_error": "On oxides and halides in our tests, it missed measured formation enthalpies by 0.07 eV per atom and volumes by 1% on average. Its competing phases and elements may have used any of our builds. Put on one zero, their energies agreed within 0.13 meV per atom in nine of ten, but about one magnetic run in fifty ended in another state."}, "notes": ["A learned potential took the relaxation's first steps, and DFT finished it. No distortion of lower symmetry was looked for, except any that an order of spins or orbitals brings, so the crystal may be unstable against one.", "The hull is built from a list of measured and predicted phases of these elements, in the same method. Most of those were relaxed by a learned potential and then loosely by DFT, which in a few left the potential's cell as it was.", "The formation energy is relative to bcc K, tetragonal In, diamond Si and F₂ molecules.", "Our list of phases has no other structure of this formula, so none was compared.", "The gap of a halide in r²SCAN is typically 25 to 35% too narrow, by our tests."], "structure": {"cell": {"a": 6.036, "c": 4.988}, "sites": [["K", "1a", 0, 0, 0], ["In", "1d", "1/3", "2/3", 0.5], ["Si", "1e", "2/3", "1/3", 0], ["F", "6l", 0.4367, 0.1017, 0.8042]], "relaxed_in": "r²SCAN", "before_relaxation": {"source": "a calculated one from the Alexandria database", "space_group": "P312", "cell": {"a": 6.104, "c": 5.117}, "sites": [["K", "1a", 0, 0, 0], ["In", "1d", "1/3", "2/3", 0.5], ["Si", "1e", "2/3", "1/3", 0], ["F", "6l", 0.4362, 0.1007, 0.8065]]}}, "values": {"formation_energy_eV_per_atom": -3.016, "energy_above_hull_meV_per_atom": 72, "cohesive_energy_eV_per_atom": 4.48, "band_gap_eV": 4.57, "gap_is_direct": false, "least_direct_gap_eV": 4.59, "density_g_per_cm3": 3.12, "volume_Å3_per_atom": 17.49, "magnetic_order": "none", "dimensions_of_bonding": 3, "is_polar": false, "nearest_neighbours_Å": {"Si–F": 1.7, "K–F": 2.58, "In–F": 2.82}, "neighbours": {"K": "6 F at 2.58 Å", "In": "6 F at 2.82 Å", "Si": "6 F at 1.70 Å [SiF₆ octahedron]", "F": "1 Si at 1.70 Å, 1 K at 2.58 Å and 1 In at 2.82 Å"}, "shortest_distances_of_other_pairs_Å": {"K–Si": 3.48}, "lowest_mixture_of_other_formulas": [{"formula": "In2SiF6", "space_group": "Fmmm", "share_of_atoms": 0.5, "formation_energy_eV_per_atom": -2.758, "structure_is_by_analogy": true}, {"formula": "K2SiF6", "space_group": "P6_3mc", "share_of_atoms": 0.5, "formation_energy_eV_per_atom": -3.418, "structure_is_from": "the Materials Project"}], "energy_above_that_mixture_meV_per_atom": 72}, "notes_on_the_results": {"notes": ["Through its 6 F, In shares corners with 6 Si. Through its 6 F, Si shares corners with 6 In. That count leaves out K.", "No moments survive from a start with parallel spins.", "The band gap is indirect, from a point near k = (0.33, 0.33, 0.21) to A. The least direct gap lies at A. Here k is in the reciprocal axes of the conventional cell."]}, "run_times": {"relaxation_and_ground_state": ["The learned potential PET-MAD, first guess at the structure, which DFT may not use (9 atoms): 14 s on 4 vCPUs (AMD EPYC).", "r²SCAN single point (9 atoms, 80 k-points, spin-polarised): 13 s on 4 vCPUs (Intel Xeon).", "r²SCAN relaxation (9 atoms, 80 k-points, 6 steps): 18 s on 4 vCPUs (Intel Xeon).", "r²SCAN relaxation (9 atoms, 288 k-points, 2 steps): 7 s on 16 vCPUs (Intel Xeon).", "r²SCAN single point with band energies, 3 runs (9 atoms, 80 k-points): from 11 s (bands at 12 k-points) to 15 s (bands at 75 k-points) on 4 vCPUs (Intel Xeon), summing to 39 s.", "Together these used 7.5 vCPU-minutes."]}}